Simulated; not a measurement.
{"material": "HfRu on GaN(000-1)", "family": "contacts to nitride semiconductors", "design": {"semiconductor": "GaN", "face": "(000-1)", "contact": "HfRu"}, "name": "HfRu on GaN(000-1)", "semiconductor": "GaN", "semiconductor_face": "(000-1)", "contact": "HfRu", "contact_structure": "relaxed from COD 1538250", "contact_space_group": "Pm-3m", "spin": "none, so any magnetic order is left out", "terminating_element": null, "segregated_element": null, "method": "Periodic cells of alternating semiconductor and contact, each with two interfaces and its own orientation of the contact, which takes the strain. The learned potential PET-MAD chose each cell's endings and arrangement. Our DFT code then relaxed all but the semiconductor's middle in r²SCAN (PAW, 480 eV). A barrier joins r²SCAN's Fermi level to the bulk's HSE06 band edges through the electrostatic potential in that middle, with spin–orbit coupling in the valence edge. It is the named face's, and the interface energy is the mean of that face's and the opposite one's. The interface energy is against the bulk semiconductor and the strained contact, whose strain energy is the learned potential's, at the chemical potentials given, which are in the middle of any range that is left free, and against the pure element for any added atoms. That with no reservoir has each cell at the potentials that favour it least, of those that the two crystals allow. A relaxation has settled once its forces are under 0.12 eV/Å and the next step promises under 0.03 eV, or once they are under 0.35 eV/Å and two steps have gained under 0.03 eV.", "check_against_measurements": {"summary": "This method failed its comparison with measurements on such contacts. Against published electron barriers of 13 contacts on GaN and AlN, it was 1.16 eV off (root mean square), though studies of n-type and p-type layers differ by more than that among themselves. Within one study, the difference between two contacts was 1.00 eV off, which is worse than the 0.42 eV of predicting none. AlGaN₂, BN, most compounds and interface energies are unchecked. That comparison came before the search was made to favour stoichiometric faces, and a rerun of most of its cases was still worse than predicting none. The calculated gaps of GaN and AlN are 3.15 and 5.61 eV, against a measured 3.43 (Liu et al., MRS Proceedings) and 6.02 (Physical Review B 82, 075208, 2010). So these values are this method's, and aren't known to be a real contact's.", "properties": {}}, "notes": ["with one cell, the barrier is that of the arrangement found, and another search could give a different one", "on this polar face the barrier is rough, as the potential's slope in the semiconductor's middle is followed in a straight line to the face", "every interface is clean and at 0 K; the search lets the outer 3 to 4 Å of each crystal mix, which for a reactive metal can take up most or all of the contact, as that may be only 11 Å thick", "the search is short and can miss the lowest arrangement, and the barriers have no image lowering or band bending", "the k-mesh is shifted to leave out the zone's centre, so states at a band's very edge aren't sampled; a negative barrier means that the Fermi level lies in the band, and its size is rough", "VASP supplied the band edges' small steps from the k-mesh to the true extrema, and the spin–orbit shift", "in choosing the cells, any more or less N than a stoichiometric face has was priced at whichever end of the semiconductor's range of chemical potentials favours it least", "the search could add or remove outer atoms, so the element that meets the contact needn't be the one that usually ends this face"], "electron_barrier_eV": 1.57, "hole_barrier_eV": 1.59, "hse06_band_gap_eV": 3.15, "interface_energy_J_per_m2": 1.85, "interface_energy_with_no_reservoir_J_per_m2": 2.53, "values_are": "means over the cells", "cells_without_a_result": 0, "barrier_standard_error_eV": 0.27, "barrier_standard_error_is": "from the 0.27 eV by which such a contact's cells usually scatter", "chemical_potentials_against_the_elements_eV": {"Ga": -0.65, "N": -0.65, "Hf": -0.86, "Ru": -0.86}, "cells": [{"contact_face": "(111)", "contact_strains_percent": [6.6, 6.6], "area_angstrom2": 61.6, "formula": "Ga55Hf24N59Ru21", "electron_barrier_eV": 1.57, "hole_barrier_eV": 1.59, "interface_energy_J_per_m2": 1.85, "rough_electron_barrier_at_the_opposite_face_eV": 0.46, "k_mesh": [4, 4, 1], "largest_force_eV_per_angstrom": 0.072, "relaxation_settled": true, "thickest_mixed_layer_angstrom": 0.0, "contact_atoms": 45, "contact_atoms_over_3.6_angstrom_from_the_semiconductors": 26, "structure_from_the_learned_potential": {"lattice_angstrom": [[6.377, 5.523, 0.0], [-7.971, 2.761, 0.0], [-2.077, 3.077, 34.67]], "species": ["Ru", "Ru", "Ru", "Hf", "Hf", "Hf", "Ru", "Ru", "Ru", "Hf", "Hf", "N", "Hf", "N", "N", "N", "Ga", "Ga", "Ga", "N", "Ga", "N", "N", "N", "Ga", "Ga", "N", "N", "Ga", "Ga", "Ga", "Ga", "Ga", "Ga", "Ga", "Ga", "N", "N", "N", "N", "N", "N", "N", "Ga", "Ga", "Ga", "Ga", "Ga", "Ga", "Ga", "N", "N", "N", "N", "N", "N", "N", "Ga", "Ga", "Ga", "Ga", "Ga", "Ga", "Ga", "N", "N", "N", "N", "N", "N", "N", "Ga", "Ga", "Ga", "Ga", "Ga", "Ga", "Ga", "N", "N", "N", "N", "N", "N", "N", "Ga", "Ga", "Ga", "Ga", "Ga", "Ga", "Ga", "N", "N", "N", "N", "N", "N", "N", "Ga", "Ga", "Ga", "Ga", "Ga", "Ga", "Ga", "N", "N", "N", "N", "N", "N", "N", "Ga", "Ga", "Ga", "Ga", "Ga", "Ga", "N", "N", "N", "N", "N", "N", "N", "Hf", "Hf", "Hf", "Ru", "Ru", "Ru", "Hf", "Hf", "Hf", "Ru", "Ru", "Ru", "Hf", "Hf", "Hf", "Ru", "Ru", "Ru", "Hf", "Hf", "Hf", "Ru", "Ru", "Ru", "Hf", "Hf", "Hf", "Ru", "Ru", "Ru", "Hf", "Hf", "Hf"], "cartesian_positions_angstrom": [[-0.093, 6.138, -12.852], [-4.856, 5.195, -12.844], [-1.663, 1.514, -12.8], [0.545, 3.352, -11.917], [-4.405, 2.355, -11.8], [5.157, 4.338, -11.525], [-2.185, 4.52, -11.22], [2.398, 5.226, -11.039], [-6.997, 3.264, -10.988], [-4.798, 4.958, -10.324], [-0.065, 5.897, -10.262], [-0.518, 3.757, -10.079], [-1.682, 2.0, -10.296], [-3.415, 3.318, -10.024], [3.731, 4.152, -9.898], [1.617, 2.762, -7.623], [-6.464, 3.547, -8.386], [-0.003, 3.672, -8.147], [3.228, 3.823, -8.013], [0.012, 5.564, -7.675], [-3.242, 3.642, -8.043], [-1.595, 2.782, -7.467], [-3.209, 5.498, -7.468], [-4.829, 2.731, -7.489], [1.776, 6.475, -8.288], [-1.713, 6.508, -8.157], [-7.927, 2.728, -7.352], [3.188, 5.575, -7.319], [-1.54, 0.862, -7.835], [-4.806, 2.752, -5.536], [-3.189, 5.513, -5.486], [-1.591, 2.778, -5.466], [0.01, 5.537, -5.589], [0.034, -0.014, -5.426], [1.602, 2.746, -5.575], [3.165, 5.534, -5.399], [-6.363, 3.699, -4.876], [3.181, 3.668, -4.888], [-3.203, 3.67, -4.891], [-1.582, 6.414, -4.888], [-1.583, 0.926, -4.866], [0.02, 3.698, -4.937], [1.561, 6.45, -4.875], [-6.377, 3.682, -2.917], [3.188, 3.682, -2.917], [-3.188, 3.682, -2.917], [-1.594, 6.443, -2.917], [-1.594, 0.92, -2.917], [0.0, 3.682, -2.917], [1.594, 6.443, -2.917], [-4.783, 2.761, -2.277], [-3.188, 5.522, -2.277], [-1.594, 2.761, -2.277], [0.0, 5.522, -2.277], [0.0, 0.0, -2.277], [1.594, 2.761, -2.277], [3.188, 5.522, -2.277], [-4.783, 2.761, -0.32], [-3.188, 5.522, -0.32], [-1.594, 2.761, -0.32], [0.0, 5.522, -0.32], [0.0, 0.0, -0.32], [1.594, 2.761, -0.32], [3.188, 5.522, -0.32], [-6.377, 3.682, 0.32], [3.188, 3.682, 0.32], [-3.188, 3.682, 0.32], [-1.594, 6.443, 0.32], [-1.594, 0.92, 0.32], [0.0, 3.682, 0.32], [1.594, 6.443, 0.32], [-6.377, 3.682, 2.277], [3.188, 3.682, 2.277], [-3.188, 3.682, 2.277], [-1.594, 6.443, 2.277], [-1.594, 0.92, 2.277], [0.0, 3.682, 2.277], [1.594, 6.443, 2.277], [-4.783, 2.761, 2.917], [-3.188, 5.522, 2.917], [-1.594, 2.761, 2.917], [0.0, 5.522, 2.917], [0.0, 0.0, 2.917], [1.594, 2.761, 2.917], [3.188, 5.522, 2.917], [-4.788, 2.765, 4.864], [-3.182, 5.53, 4.872], [-1.589, 2.768, 4.864], [-0.006, 5.527, 4.872], [0.003, -0.005, 4.873], [1.595, 2.764, 4.869], [3.191, 5.52, 4.864], [-6.38, 3.677, 5.498], [3.196, 3.684, 5.497], [-3.19, 3.68, 5.506], [-1.594, 6.445, 5.547], [-1.595, 0.926, 5.506], [-0.004, 3.69, 5.497], [1.598, 6.445, 5.506], [1.597, 6.441, 7.441], [-3.194, 3.685, 7.44], [-1.589, 0.929, 7.441], [0.068, 3.668, 7.452], [3.138, 3.635, 7.451], [-6.395, 3.754, 7.453], [-1.594, 6.446, 7.518], [1.593, 2.765, 8.1], [3.2, 5.506, 8.075], [-1.583, 2.785, 8.081], [-4.805, 2.766, 8.08], [0.032, 5.514, 8.114], [-3.217, 5.502, 8.112], [-0.006, 0.038, 8.115], [3.198, 5.383, 9.969], [-1.472, 2.845, 9.976], [-4.91, 2.828, 9.974], [-3.25, 5.452, 10.038], [0.093, 5.515, 10.041], [-0.033, 0.091, 10.043], [-1.597, 6.446, 10.408], [-1.663, 0.981, 10.748], [1.68, 6.477, 10.745], [-3.201, 3.596, 10.761], [3.307, 3.708, 10.905], [-6.416, 3.565, 10.912], [-0.081, 3.786, 10.917], [1.591, 2.764, 11.59], [-3.19, 1.835, 11.957], [-1.612, 6.435, 12.42], [-1.051, 3.831, 13.001], [3.83, 4.472, 13.004], [-6.035, 2.692, 13.008], [-0.527, 0.974, 13.82], [-3.798, 4.583, 13.828], [1.088, 5.473, 13.822], [1.573, 2.761, 14.628], [-3.21, 1.834, 14.668], [-1.616, 6.434, 14.922], [-5.892, 2.76, 15.611], [3.707, 4.576, 15.61], [-1.067, 3.694, 15.611], [1.063, 5.509, 16.486], [-3.761, 4.576, 16.491], [-0.556, 0.943, 16.482], [1.573, 2.755, 17.39], [-3.213, 1.836, 17.405], [-1.621, 6.44, 17.455], [-5.868, 2.758, 18.298], [3.695, 4.596, 18.275], [-1.087, 3.671, 18.308], [1.038, 5.515, 19.187], [-3.746, 4.578, 19.202], [-0.556, 0.934, 19.205], [1.57, 2.756, 20.089], [-3.23, 1.845, 20.098], [-1.607, 6.426, 20.085], [-5.838, 2.768, 20.996], [3.696, 4.623, 20.934], [-1.122, 3.626, 21.014]]}, "structure_relaxed_in_r2scan": {"lattice_angstrom": [[6.377, 5.523, 0.0], [-7.971, 2.761, 0.0], [-2.038, 3.055, 34.689]], "species": ["Ru", "Ru", "Ru", "Hf", "Hf", "Hf", "Ru", "Ru", "Ru", "Hf", "Hf", "N", "Hf", "N", "N", "N", "Ga", "Ga", "Ga", "N", "Ga", "N", "N", "N", "Ga", "Ga", "N", "N", "Ga", "Ga", "Ga", "Ga", "Ga", "Ga", "Ga", "Ga", "N", "N", "N", "N", "N", "N", "N", "Ga", "Ga", "Ga", "Ga", "Ga", "Ga", "Ga", "N", "N", "N", "N", "N", "N", "N", "Ga", "Ga", "Ga", "Ga", "Ga", "Ga", "Ga", "N", "N", "N", "N", "N", "N", "N", "Ga", "Ga", "Ga", "Ga", "Ga", "Ga", "Ga", "N", "N", "N", "N", "N", "N", "N", "Ga", "Ga", "Ga", "Ga", "Ga", "Ga", "Ga", "N", "N", "N", "N", "N", "N", "N", "Ga", "Ga", "Ga", "Ga", "Ga", "Ga", "Ga", "N", "N", "N", "N", "N", "N", "N", "Ga", "Ga", "Ga", "Ga", "Ga", "Ga", "N", "N", "N", "N", "N", "N", "N", "Hf", "Hf", "Hf", "Ru", "Ru", "Ru", "Hf", "Hf", "Hf", "Ru", "Ru", "Ru", "Hf", "Hf", "Hf", "Ru", "Ru", "Ru", "Hf", "Hf", "Hf", "Ru", "Ru", "Ru", "Hf", "Hf", "Hf", "Ru", "Ru", "Ru", "Hf", "Hf", "Hf"], "cartesian_positions_angstrom": [[-0.106, 6.113, -12.843], [-4.864, 5.167, -12.866], [-1.648, 1.481, -12.834], [0.573, 3.333, -11.905], [-4.472, 2.309, -11.778], [5.167, 4.307, -11.519], [-2.202, 4.51, -11.236], [2.351, 5.183, -11.053], [-6.983, 3.203, -10.955], [-4.805, 4.956, -10.341], [-0.056, 5.827, -10.221], [-0.544, 3.716, -10.102], [-1.718, 1.967, -10.381], [-3.431, 3.303, -10.049], [3.735, 4.137, -9.919], [1.62, 2.764, -7.602], [-6.45, 3.558, -8.358], [-0.024, 3.638, -8.154], [3.231, 3.82, -8.03], [0.001, 5.555, -7.689], [-3.22, 3.629, -8.061], [-1.597, 2.794, -7.408], [-3.205, 5.498, -7.474], [-4.817, 2.734, -7.481], [1.774, 6.466, -8.253], [-1.718, 6.535, -8.16], [-7.946, 2.749, -7.356], [3.21, 5.572, -7.332], [-1.536, 0.886, -7.972], [-4.806, 2.756, -5.537], [-3.187, 5.51, -5.5], [-1.593, 2.776, -5.467], [0.004, 5.534, -5.594], [0.019, -0.002, -5.447], [1.603, 2.75, -5.58], [3.178, 5.539, -5.422], [-6.367, 3.701, -4.87], [3.186, 3.672, -4.882], [-3.205, 3.674, -4.872], [-1.583, 6.42, -4.886], [-1.586, 0.93, -4.846], [0.024, 3.7, -4.918], [1.563, 6.448, -4.876], [-6.377, 3.682, -2.917], [3.188, 3.682, -2.917], [-3.188, 3.682, -2.917], [-1.594, 6.443, -2.917], [-1.594, 0.92, -2.917], [0.0, 3.682, -2.917], [1.594, 6.443, -2.917], [-4.783, 2.761, -2.277], [-3.188, 5.522, -2.277], [-1.594, 2.761, -2.277], [0.0, 5.522, -2.277], [0.0, 0.0, -2.277], [1.594, 2.761, -2.277], [3.188, 5.522, -2.277], [-4.783, 2.761, -0.32], [-3.188, 5.522, -0.32], [-1.594, 2.761, -0.32], [0.0, 5.522, -0.32], [0.0, 0.0, -0.32], [1.594, 2.761, -0.32], [3.188, 5.522, -0.32], [-6.377, 3.682, 0.32], [3.188, 3.682, 0.32], [-3.188, 3.682, 0.32], [-1.594, 6.443, 0.32], [-1.594, 0.92, 0.32], [0.0, 3.682, 0.32], [1.594, 6.443, 0.32], [-6.377, 3.682, 2.277], [3.188, 3.682, 2.277], [-3.188, 3.682, 2.277], [-1.594, 6.443, 2.277], [-1.594, 0.92, 2.277], [0.0, 3.682, 2.277], [1.594, 6.443, 2.277], [-4.783, 2.761, 2.917], [-3.188, 5.522, 2.917], [-1.594, 2.761, 2.917], [0.0, 5.522, 2.917], [0.0, 0.0, 2.917], [1.594, 2.761, 2.917], [3.188, 5.522, 2.917], [-4.792, 2.764, 4.87], [-3.185, 5.53, 4.878], [-1.594, 2.769, 4.87], [-0.011, 5.527, 4.878], [-0.002, -0.005, 4.878], [1.591, 2.764, 4.876], [3.189, 5.52, 4.87], [-6.384, 3.677, 5.492], [3.194, 3.685, 5.491], [-3.195, 3.682, 5.503], [-1.598, 6.446, 5.55], [-1.597, 0.927, 5.504], [-0.008, 3.692, 5.492], [1.595, 6.444, 5.502], [1.589, 6.437, 7.445], [-3.204, 3.692, 7.446], [-1.59, 0.931, 7.448], [0.059, 3.673, 7.458], [3.138, 3.637, 7.457], [-6.405, 3.75, 7.458], [-1.601, 6.449, 7.532], [1.588, 2.766, 8.081], [3.197, 5.51, 8.068], [-1.594, 2.788, 8.069], [-4.812, 2.762, 8.066], [0.024, 5.516, 8.117], [-3.22, 5.507, 8.119], [-0.011, 0.037, 8.124], [3.195, 5.402, 9.969], [-1.502, 2.847, 9.97], [-4.913, 2.821, 9.966], [-3.263, 5.463, 10.065], [0.08, 5.508, 10.062], [-0.035, 0.094, 10.074], [-1.604, 6.448, 10.442], [-1.664, 1.013, 10.739], [1.686, 6.46, 10.731], [-3.246, 3.596, 10.733], [3.28, 3.735, 10.904], [-6.396, 3.577, 10.909], [-0.103, 3.758, 10.901], [1.577, 2.773, 11.544], [-3.204, 1.851, 11.931], [-1.602, 6.433, 12.46], [-0.951, 3.948, 13.08], [3.895, 4.354, 13.047], [-6.189, 2.716, 13.055], [-0.542, 0.992, 13.868], [-3.781, 4.579, 13.871], [1.114, 5.481, 13.879], [1.594, 2.758, 14.7], [-3.189, 1.849, 14.677], [-1.593, 6.441, 14.996], [-5.884, 2.746, 15.645], [3.745, 4.57, 15.644], [-1.06, 3.701, 15.66], [1.084, 5.512, 16.533], [-3.732, 4.576, 16.532], [-0.546, 0.931, 16.532], [1.598, 2.74, 17.407], [-3.192, 1.819, 17.433], [-1.597, 6.425, 17.507], [-5.84, 2.743, 18.327], [3.709, 4.575, 18.3], [-1.057, 3.639, 18.342], [1.065, 5.48, 19.203], [-3.722, 4.555, 19.21], [-0.524, 0.903, 19.219], [1.589, 2.706, 20.102], [-3.189, 1.797, 20.106], [-1.571, 6.377, 20.103], [-5.819, 2.736, 21.012], [3.731, 4.575, 20.953], [-1.09, 3.582, 21.036]]}}], "notes_on_the_results": {"notes": ["the search could add or remove atoms at the chemical potentials given, as if from a reservoir, and the interface energy includes what that gained; had the two crystals been their only source, with pure elements left over, the same cells would give 2.53 J/m², or less if those elements reacted in turn"]}, "run_times": ["structure search with the learned potential PET-MAD (159 atoms): 788 s on 16 vCPUs (AMD EPYC).", "r²SCAN relaxation in our DFT code (159 atoms): 1,375 s on 16 vCPUs (Intel Xeon).", "r²SCAN single point in our DFT code (159 atoms): 2,189 s on 16 vCPUs (Intel Xeon)."]}